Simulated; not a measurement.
{"formula": "Y2SiO5", "space_group": "C2/c", "property": "shifts of the vibrations at Γ with pressure", "method": {"name": "harmonic modes at Γ, from force constants by perturbation theory in r²SCAN, in cells with 2% less and more volume, with the shape and atoms relaxed", "program": "The DFT code, with our own scripts for the modes and their slopes", "known_error": "In our tests on 14 insulators without moments, half of 62 measured slopes, all under 10 cm⁻¹ per GPa, were met within 0.4, and nine in ten within 1.1."}, "notes": ["A Grüneisen parameter is −d ln ν/d ln V, and a slope is that times the frequency over the bulk modulus, both at zero pressure and 0 K.", "In our tests, two codes' Grüneisen parameters differed by up to 0.15 for lines above 170 cm⁻¹, and mostly by up to 0.4 for those from 90 to 150, and none under 90 was compared. For a line near 90 cm⁻¹ that pressure softens fast, they were −5.9 and −4.4.", "Polar modes are taken at their transverse frequencies.", "The cell's angles change too, so the axes' changes needn't add up to the volume's.", "The remaining notes are on the crystal's structure and ground state.", "The gap in r²SCAN is typically 20 to 30% too narrow, by our tests."], "values": {"highest_mode_slope_cm-1_per_GPa": 7.4, "highest_mode_gruneisen_parameter": 0.72, "least_gruneisen_parameter_of_modes_from_50_cm-1": null, "modes": [{"frequency_cm-1": 59, "symmetry": "Bu", "allowed_in": "infrared", "gruneisen_parameter": -8.9, "slope_cm-1_per_GPa": -5.5, "kinetic_energy_and_motion": "Y 62%, O 34%"}, {"frequency_cm-1": 88, "symmetry": "Bg", "allowed_in": "Raman", "gruneisen_parameter": null, "slope_cm-1_per_GPa": null, "kinetic_energy_and_motion": "Y 72%, O 25%"}, {"frequency_cm-1": 92, "symmetry": "Ag", "allowed_in": "Raman", "gruneisen_parameter": null, "slope_cm-1_per_GPa": null, "kinetic_energy_and_motion": "Y 53%, O 42%"}, {"frequency_cm-1": 109, "symmetry": "Bg", "allowed_in": "Raman", "gruneisen_parameter": 0.6, "slope_cm-1_per_GPa": 0.7, "kinetic_energy_and_motion": "Y 70%, O 26%"}, {"frequency_cm-1": 109, "symmetry": "Bu", "allowed_in": "infrared", "gruneisen_parameter": 0.2, "slope_cm-1_per_GPa": 0.3, "kinetic_energy_and_motion": "Y 79%, O 20%"}, {"frequency_cm-1": 112, "symmetry": "Au", "allowed_in": "infrared", "gruneisen_parameter": 0.6, "slope_cm-1_per_GPa": 0.7, "kinetic_energy_and_motion": "Y 77%, O 21%"}, {"frequency_cm-1": 115, "symmetry": "Au", "allowed_in": "infrared", "gruneisen_parameter": -2.7, "slope_cm-1_per_GPa": -3.2, "kinetic_energy_and_motion": "Y 77%, O 23%"}, {"frequency_cm-1": 124, "symmetry": "Ag", "allowed_in": "Raman", "gruneisen_parameter": 1.4, "slope_cm-1_per_GPa": 1.8, "kinetic_energy_and_motion": "Y 69%, O 25%"}, {"frequency_cm-1": 135, "symmetry": "Ag", "allowed_in": "Raman", "gruneisen_parameter": 2.1, "slope_cm-1_per_GPa": 3.0, "kinetic_energy_and_motion": "Y 43%, O 43%"}, {"frequency_cm-1": 143, "symmetry": "Bu", "allowed_in": "infrared", "gruneisen_parameter": null, "slope_cm-1_per_GPa": null, "kinetic_energy_and_motion": "O 58%, Y 38%"}, {"frequency_cm-1": 148, "symmetry": "Bg", "allowed_in": "Raman", "gruneisen_parameter": 0.9, "slope_cm-1_per_GPa": 1.4, "kinetic_energy_and_motion": "O 73%, Y 22%; turns SiO₄ groups"}, {"frequency_cm-1": 151, "symmetry": "Au", "allowed_in": "infrared", "gruneisen_parameter": 1.4, "slope_cm-1_per_GPa": 2.2, "kinetic_energy_and_motion": "Y 80%, O 19%"}, {"frequency_cm-1": 160, "symmetry": "Bg", "allowed_in": "Raman", "gruneisen_parameter": 1.6, "slope_cm-1_per_GPa": 2.6, "kinetic_energy_and_motion": "Y 69%, O 19%"}, {"frequency_cm-1": 163, "symmetry": "Bg", "allowed_in": "Raman", "gruneisen_parameter": 0.6, "slope_cm-1_per_GPa": 0.9, "kinetic_energy_and_motion": "Y 78%, O 18%"}, {"frequency_cm-1": 167, "symmetry": "Bu", "allowed_in": "infrared", "gruneisen_parameter": 0.5, "slope_cm-1_per_GPa": 0.8, "kinetic_energy_and_motion": "Y 52%, O 38%"}, {"frequency_cm-1": 180, "symmetry": "Ag", "allowed_in": "Raman", "gruneisen_parameter": 1.42, "slope_cm-1_per_GPa": 2.6, "kinetic_energy_and_motion": "Y 79%, O 16%"}, {"frequency_cm-1": 186, "symmetry": "Au", "allowed_in": "infrared", "gruneisen_parameter": -0.16, "slope_cm-1_per_GPa": -0.3, "kinetic_energy_and_motion": "O 51%, Y 31%, Si 18%"}, {"frequency_cm-1": 186, "symmetry": "Ag", "allowed_in": "Raman", "gruneisen_parameter": 0.89, "slope_cm-1_per_GPa": 1.7, "kinetic_energy_and_motion": "Y 81%, O 17%"}, {"frequency_cm-1": 189, "symmetry": "Ag", "allowed_in": "Raman", "gruneisen_parameter": 0.63, "slope_cm-1_per_GPa": 1.2, "kinetic_energy_and_motion": "Y 70%, O 21%"}, {"frequency_cm-1": 197, "symmetry": "Au", "allowed_in": "infrared", "gruneisen_parameter": 4.31, "slope_cm-1_per_GPa": 8.8, "kinetic_energy_and_motion": "O 55%, Y 33%; stretches Y–O"}, {"frequency_cm-1": 197, "symmetry": "Bg", "allowed_in": "Raman", "gruneisen_parameter": 1.47, "slope_cm-1_per_GPa": 3.0, "kinetic_energy_and_motion": "Y 60%, O 35%"}, {"frequency_cm-1": 199, "symmetry": "Bg", "allowed_in": "Raman", "gruneisen_parameter": 1.94, "slope_cm-1_per_GPa": 4.0, "kinetic_energy_and_motion": "O 53%, Y 43%"}, {"frequency_cm-1": 207, "symmetry": "Bg", "allowed_in": "Raman", "gruneisen_parameter": 1.58, "slope_cm-1_per_GPa": 3.4, "kinetic_energy_and_motion": "O 65%, Y 31%"}, {"frequency_cm-1": 210, "symmetry": "Au", "allowed_in": "infrared", "gruneisen_parameter": 0.12, "slope_cm-1_per_GPa": 0.3, "kinetic_energy_and_motion": "O 85%; turns SiO₄ groups"}, {"frequency_cm-1": 214, "symmetry": "Bu", "allowed_in": "infrared", "gruneisen_parameter": 2.55, "slope_cm-1_per_GPa": 5.6, "kinetic_energy_and_motion": "O 72%, Y 25%; stretches Y–O"}, {"frequency_cm-1": 221, "symmetry": "Ag", "allowed_in": "Raman", "gruneisen_parameter": 0.04, "slope_cm-1_per_GPa": 0.1, "kinetic_energy_and_motion": "O 80%, Y 17%; turns SiO₄ groups"}, {"frequency_cm-1": 222, "symmetry": "Au", "allowed_in": "infrared", "gruneisen_parameter": 1.2, "slope_cm-1_per_GPa": 2.7, "kinetic_energy_and_motion": "Y 64%, O 31%"}, {"frequency_cm-1": 222, "symmetry": "Bu", "allowed_in": "infrared", "gruneisen_parameter": 1.64, "slope_cm-1_per_GPa": 3.8, "kinetic_energy_and_motion": "O 61%, Y 28%"}, {"frequency_cm-1": 227, "symmetry": "Ag", "allowed_in": "Raman", "gruneisen_parameter": 2.1, "slope_cm-1_per_GPa": 5.0, "kinetic_energy_and_motion": "O 70%, Y 21%"}, {"frequency_cm-1": 230, "symmetry": "Bu", "allowed_in": "infrared", "gruneisen_parameter": 1.43, "slope_cm-1_per_GPa": 3.4, "kinetic_energy_and_motion": "Y 62%, O 30%"}, {"frequency_cm-1": 246, "symmetry": "Ag", "allowed_in": "Raman", "gruneisen_parameter": 1.22, "slope_cm-1_per_GPa": 3.1, "kinetic_energy_and_motion": "Y 51%, O 41%"}, {"frequency_cm-1": 249, "symmetry": "Au", "allowed_in": "infrared", "gruneisen_parameter": 0.76, "slope_cm-1_per_GPa": 2.0, "kinetic_energy_and_motion": "O 50%, Y 41%"}, {"frequency_cm-1": 253, "symmetry": "Bg", "allowed_in": "Raman", "gruneisen_parameter": 0.78, "slope_cm-1_per_GPa": 2.0, "kinetic_energy_and_motion": "Y 59%, O 32%"}, {"frequency_cm-1": 262, "symmetry": "Bu", "allowed_in": "infrared", "gruneisen_parameter": 1.08, "slope_cm-1_per_GPa": 2.9, "kinetic_energy_and_motion": "Y 50%, O 44%"}, {"frequency_cm-1": 267, "symmetry": "Au", "allowed_in": "infrared", "gruneisen_parameter": 1.22, "slope_cm-1_per_GPa": 3.4, "kinetic_energy_and_motion": "Y 62%, O 27%"}, {"frequency_cm-1": 272, "symmetry": "Bg", "allowed_in": "Raman", "gruneisen_parameter": 1.3, "slope_cm-1_per_GPa": 3.7, "kinetic_energy_and_motion": "O 45%, Y 36%, Si 19%"}, {"frequency_cm-1": 283, "symmetry": "Ag", "allowed_in": "Raman", "gruneisen_parameter": 1.5, "slope_cm-1_per_GPa": 4.4, "kinetic_energy_and_motion": "Y 64%, O 31%"}, {"frequency_cm-1": 291, "symmetry": "Bu", "allowed_in": "infrared", "gruneisen_parameter": 1.58, "slope_cm-1_per_GPa": 4.8, "kinetic_energy_and_motion": "O 70%, Y 23%; stretches Y–O"}, {"frequency_cm-1": 302, "symmetry": "Bg", "allowed_in": "Raman", "gruneisen_parameter": 0.26, "slope_cm-1_per_GPa": 0.8, "kinetic_energy_and_motion": "O 72%, Si 16%; shifts SiO₄ groups"}, {"frequency_cm-1": 305, "symmetry": "Au", "allowed_in": "infrared", "gruneisen_parameter": 1.52, "slope_cm-1_per_GPa": 4.8, "kinetic_energy_and_motion": "O 69%, Y 22%; stretches Y–O"}, {"frequency_cm-1": 305, "symmetry": "Bu", "allowed_in": "infrared", "gruneisen_parameter": 2.01, "slope_cm-1_per_GPa": 6.4, "kinetic_energy_and_motion": "O 86%; stretches Y–O"}, {"frequency_cm-1": 309, "symmetry": "Bu", "allowed_in": "infrared", "gruneisen_parameter": 0.02, "slope_cm-1_per_GPa": 0.1, "kinetic_energy_and_motion": "O 66%, Y 24%; stretches Y–O"}, {"frequency_cm-1": 314, "symmetry": "Ag", "allowed_in": "Raman", "gruneisen_parameter": 1.31, "slope_cm-1_per_GPa": 4.3, "kinetic_energy_and_motion": "O 64%, Y 20%, Si 17%; stretches Y–O"}, {"frequency_cm-1": 319, "symmetry": "Bg", "allowed_in": "Raman", "gruneisen_parameter": 1.27, "slope_cm-1_per_GPa": 4.2, "kinetic_energy_and_motion": "O 67%, Y 22%; stretches Y–O"}, {"frequency_cm-1": 332, "symmetry": "Ag", "allowed_in": "Raman", "gruneisen_parameter": 0.64, "slope_cm-1_per_GPa": 2.2, "kinetic_energy_and_motion": "O 78%; turns SiO₄ groups"}, {"frequency_cm-1": 338, "symmetry": "Au", "allowed_in": "infrared", "gruneisen_parameter": 0.31, "slope_cm-1_per_GPa": 1.1, "kinetic_energy_and_motion": "O 82%; turns SiO₄ groups"}, {"frequency_cm-1": 344, "symmetry": "Au", "allowed_in": "infrared", "gruneisen_parameter": 1.32, "slope_cm-1_per_GPa": 4.7, "kinetic_energy_and_motion": "O 94%; stretches Y–O"}, {"frequency_cm-1": 347, "symmetry": "Bg", "allowed_in": "Raman", "gruneisen_parameter": 1.07, "slope_cm-1_per_GPa": 3.9, "kinetic_energy_and_motion": "O 94%; stretches Y–O"}, {"frequency_cm-1": 362, "symmetry": "Ag", "allowed_in": "Raman", "gruneisen_parameter": 1.05, "slope_cm-1_per_GPa": 3.9, "kinetic_energy_and_motion": "O 95%; stretches Y–O"}, {"frequency_cm-1": 372, "symmetry": "Bg", "allowed_in": "Raman", "gruneisen_parameter": 0.64, "slope_cm-1_per_GPa": 2.5, "kinetic_energy_and_motion": "O 89%; stretches Y–O"}, {"frequency_cm-1": 374, "symmetry": "Bu", "allowed_in": "infrared", "gruneisen_parameter": 0.78, "slope_cm-1_per_GPa": 3.0, "kinetic_energy_and_motion": "O 92%; stretches Y–O"}, {"frequency_cm-1": 379, "symmetry": "Au", "allowed_in": "infrared", "gruneisen_parameter": 0.81, "slope_cm-1_per_GPa": 3.2, "kinetic_energy_and_motion": "O 89%; stretches Y–O"}, {"frequency_cm-1": 390, "symmetry": "Ag", "allowed_in": "Raman", "gruneisen_parameter": 0.86, "slope_cm-1_per_GPa": 3.5, "kinetic_energy_and_motion": "O 97%; stretches Y–O"}, {"frequency_cm-1": 399, "symmetry": "Ag", "allowed_in": "Raman", "gruneisen_parameter": 0.41, "slope_cm-1_per_GPa": 1.7, "kinetic_energy_and_motion": "O 96%; bends SiO₄ groups"}, {"frequency_cm-1": 402, "symmetry": "Bg", "allowed_in": "Raman", "gruneisen_parameter": 0.67, "slope_cm-1_per_GPa": 2.8, "kinetic_energy_and_motion": "O 94%; bends SiO₄ groups"}, {"frequency_cm-1": 409, "symmetry": "Bu", "allowed_in": "infrared", "gruneisen_parameter": 0.86, "slope_cm-1_per_GPa": 3.6, "kinetic_energy_and_motion": "O 88%; bends SiO₄ groups"}, {"frequency_cm-1": 419, "symmetry": "Au", "allowed_in": "infrared", "gruneisen_parameter": 0.66, "slope_cm-1_per_GPa": 2.9, "kinetic_energy_and_motion": "O 96%; stretches Y–O"}, {"frequency_cm-1": 420, "symmetry": "Ag", "allowed_in": "Raman", "gruneisen_parameter": 0.86, "slope_cm-1_per_GPa": 3.7, "kinetic_energy_and_motion": "O 85%; bends SiO₄ groups"}, {"frequency_cm-1": 430, "symmetry": "Bg", "allowed_in": "Raman", "gruneisen_parameter": 0.58, "slope_cm-1_per_GPa": 2.6, "kinetic_energy_and_motion": "O 90%; stretches Y–O"}, {"frequency_cm-1": 436, "symmetry": "Au", "allowed_in": "infrared", "gruneisen_parameter": 0.51, "slope_cm-1_per_GPa": 2.3, "kinetic_energy_and_motion": "O 80%, Si 18%; bends SiO₄ groups"}, {"frequency_cm-1": 458, "symmetry": "Bu", "allowed_in": "infrared", "gruneisen_parameter": 0.18, "slope_cm-1_per_GPa": 0.9, "kinetic_energy_and_motion": "O 90%; bends SiO₄ groups"}, {"frequency_cm-1": 503, "symmetry": "Bu", "allowed_in": "infrared", "gruneisen_parameter": 0.43, "slope_cm-1_per_GPa": 2.2, "kinetic_energy_and_motion": "O 84%; bends SiO₄ groups"}, {"frequency_cm-1": 508, "symmetry": "Au", "allowed_in": "infrared", "gruneisen_parameter": 0.42, "slope_cm-1_per_GPa": 2.2, "kinetic_energy_and_motion": "O 83%, Si 15%; stretches Y–O"}, {"frequency_cm-1": 511, "symmetry": "Bg", "allowed_in": "Raman", "gruneisen_parameter": 0.46, "slope_cm-1_per_GPa": 2.4, "kinetic_energy_and_motion": "O 76%, Si 21%; bends SiO₄ groups"}, {"frequency_cm-1": 512, "symmetry": "Bu", "allowed_in": "infrared", "gruneisen_parameter": 0.28, "slope_cm-1_per_GPa": 1.5, "kinetic_energy_and_motion": "O 74%, Si 25%; bends SiO₄ groups"}, {"frequency_cm-1": 521, "symmetry": "Ag", "allowed_in": "Raman", "gruneisen_parameter": 0.23, "slope_cm-1_per_GPa": 1.2, "kinetic_energy_and_motion": "O 73%, Si 25%; bends SiO₄ groups"}, {"frequency_cm-1": 528, "symmetry": "Ag", "allowed_in": "Raman", "gruneisen_parameter": 0.22, "slope_cm-1_per_GPa": 1.2, "kinetic_energy_and_motion": "O 82%, Si 17%; bends SiO₄ groups"}, {"frequency_cm-1": 536, "symmetry": "Bu", "allowed_in": "infrared", "gruneisen_parameter": 0.45, "slope_cm-1_per_GPa": 2.5, "kinetic_energy_and_motion": "O 82%; bends SiO₄ groups"}, {"frequency_cm-1": 537, "symmetry": "Au", "allowed_in": "infrared", "gruneisen_parameter": 0.36, "slope_cm-1_per_GPa": 2.0, "kinetic_energy_and_motion": "O 76%, Si 21%; bends SiO₄ groups"}, {"frequency_cm-1": 546, "symmetry": "Bg", "allowed_in": "Raman", "gruneisen_parameter": 0.31, "slope_cm-1_per_GPa": 1.8, "kinetic_energy_and_motion": "O 75%, Si 23%; bends SiO₄ groups"}, {"frequency_cm-1": 552, "symmetry": "Bg", "allowed_in": "Raman", "gruneisen_parameter": 0.73, "slope_cm-1_per_GPa": 4.1, "kinetic_energy_and_motion": "O 86%; stretches Y–O"}, {"frequency_cm-1": 555, "symmetry": "Ag", "allowed_in": "Raman", "gruneisen_parameter": 0.61, "slope_cm-1_per_GPa": 3.5, "kinetic_energy_and_motion": "O 75%, Si 23%; bends SiO₄ groups"}, {"frequency_cm-1": 559, "symmetry": "Au", "allowed_in": "infrared", "gruneisen_parameter": 0.24, "slope_cm-1_per_GPa": 1.4, "kinetic_energy_and_motion": "O 83%; bends SiO₄ groups"}, {"frequency_cm-1": 564, "symmetry": "Bu", "allowed_in": "infrared", "gruneisen_parameter": 0.45, "slope_cm-1_per_GPa": 2.6, "kinetic_energy_and_motion": "O 80%, Si 18%; bends SiO₄ groups"}, {"frequency_cm-1": 573, "symmetry": "Bg", "allowed_in": "Raman", "gruneisen_parameter": 0.58, "slope_cm-1_per_GPa": 3.4, "kinetic_energy_and_motion": "O 85%; bends SiO₄ groups"}, {"frequency_cm-1": 590, "symmetry": "Ag", "allowed_in": "Raman", "gruneisen_parameter": 0.65, "slope_cm-1_per_GPa": 3.9, "kinetic_energy_and_motion": "O 92%; stretches Y–O"}, {"frequency_cm-1": 591, "symmetry": "Au", "allowed_in": "infrared", "gruneisen_parameter": 0.51, "slope_cm-1_per_GPa": 3.1, "kinetic_energy_and_motion": "O 85%; stretches Y–O"}, {"frequency_cm-1": 870, "symmetry": "Bu", "allowed_in": "infrared", "gruneisen_parameter": 0.47, "slope_cm-1_per_GPa": 4.3, "kinetic_energy_and_motion": "O 95%; stretches Si–O"}, {"frequency_cm-1": 871, "symmetry": "Bu", "allowed_in": "infrared", "gruneisen_parameter": 0.61, "slope_cm-1_per_GPa": 5.5, "kinetic_energy_and_motion": "O 64%, Si 36%; stretches Si–O antisymmetrically"}, {"frequency_cm-1": 872, "symmetry": "Bg", "allowed_in": "Raman", "gruneisen_parameter": 0.75, "slope_cm-1_per_GPa": 6.7, "kinetic_energy_and_motion": "O 84%, Si 16%; stretches Si–O"}, {"frequency_cm-1": 880, "symmetry": "Au", "allowed_in": "infrared", "gruneisen_parameter": 0.53, "slope_cm-1_per_GPa": 4.8, "kinetic_energy_and_motion": "O 98%; stretches Si–O symmetrically"}, {"frequency_cm-1": 882, "symmetry": "Ag", "allowed_in": "Raman", "gruneisen_parameter": 0.71, "slope_cm-1_per_GPa": 6.5, "kinetic_energy_and_motion": "O 89%; stretches Si–O"}, {"frequency_cm-1": 887, "symmetry": "Au", "allowed_in": "infrared", "gruneisen_parameter": 0.62, "slope_cm-1_per_GPa": 5.7, "kinetic_energy_and_motion": "O 63%, Si 37%; stretches Si–O antisymmetrically"}, {"frequency_cm-1": 900, "symmetry": "Bg", "allowed_in": "Raman", "gruneisen_parameter": 0.38, "slope_cm-1_per_GPa": 3.5, "kinetic_energy_and_motion": "O 76%, Si 23%; stretches Si–O"}, {"frequency_cm-1": 902, "symmetry": "Ag", "allowed_in": "Raman", "gruneisen_parameter": 0.45, "slope_cm-1_per_GPa": 4.2, "kinetic_energy_and_motion": "O 72%, Si 28%; stretches Si–O antisymmetrically"}, {"frequency_cm-1": 904, "symmetry": "Bu", "allowed_in": "infrared", "gruneisen_parameter": 0.39, "slope_cm-1_per_GPa": 3.6, "kinetic_energy_and_motion": "O 56%, Si 44%; stretches Si–O antisymmetrically"}, {"frequency_cm-1": 916, "symmetry": "Au", "allowed_in": "infrared", "gruneisen_parameter": 0.43, "slope_cm-1_per_GPa": 4.1, "kinetic_energy_and_motion": "O 56%, Si 43%; stretches Si–O antisymmetrically"}, {"frequency_cm-1": 942, "symmetry": "Ag", "allowed_in": "Raman", "gruneisen_parameter": null, "slope_cm-1_per_GPa": null, "kinetic_energy_and_motion": "O 60%, Si 40%; stretches Si–O antisymmetrically"}, {"frequency_cm-1": 957, "symmetry": "Ag", "allowed_in": "Raman", "gruneisen_parameter": 0.83, "slope_cm-1_per_GPa": 8.2, "kinetic_energy_and_motion": "O 58%, Si 42%; stretches Si–O antisymmetrically"}, {"frequency_cm-1": 959, "symmetry": "Au", "allowed_in": "infrared", "gruneisen_parameter": 0.95, "slope_cm-1_per_GPa": 9.4, "kinetic_energy_and_motion": "O 57%, Si 43%; stretches Si–O antisymmetrically"}, {"frequency_cm-1": 969, "symmetry": "Bu", "allowed_in": "infrared", "gruneisen_parameter": 0.94, "slope_cm-1_per_GPa": 9.4, "kinetic_energy_and_motion": "O 59%, Si 40%; stretches Si–O antisymmetrically"}, {"frequency_cm-1": 969, "symmetry": "Bg", "allowed_in": "Raman", "gruneisen_parameter": null, "slope_cm-1_per_GPa": null, "kinetic_energy_and_motion": "O 59%, Si 40%; stretches Si–O antisymmetrically"}, {"frequency_cm-1": 994, "symmetry": "Bg", "allowed_in": "Raman", "gruneisen_parameter": 0.72, "slope_cm-1_per_GPa": 7.4, "kinetic_energy_and_motion": "O 59%, Si 40%; stretches Si–O antisymmetrically"}], "bulk_modulus_GPa": 97, "percent_change_of_axes_for_1_percent_of_volume": {"a": 0.18, "b": 0.43, "c": 0.37}}, "measured": ["Measured: bulk modulus 108 GPa (polycrystal, impulse excitation).", "Measured: bulk modulus 108 GPa (X2, ceramic)."], "structure": {"cell": {"a": 14.431, "b": 6.739, "c": 10.426, "beta": 122.2}, "sites": [["Y", "8f", 0.0367, 0.2446, 0.4653], ["Y", "8f", 0.1416, 0.1234, 0.8352], ["Si", "8f", 0.1814, 0.4094, 0.3075], ["O", "8f", 0.0178, 0.0954, 0.8974], ["O", "8f", 0.0898, 0.4978, 0.1415], ["O", "8f", 0.1191, 0.2133, 0.3206], ["O", "8f", 0.2036, 0.1466, 0.6751], ["O", "8f", 0.2005, 0.4319, 0.9371]], "relaxed_in": "r²SCAN", "starting_structure": "a measured one from the Crystallography Open Database"}, "ground_state": {"method": "r²SCAN", "program": "dft", "energy_above_hull_meV_per_atom": 0, "magnetic_order": "none"}, "notes_on_the_results": {"notes": ["The lines at 88, 92, 143, 942 and 969 cm⁻¹ move too unevenly on the two sides to have a single slope. Squeezing and stretching give Grüneisen parameters of 1.81 and −1.78 at 88 cm⁻¹; 3.25 and −2.38 at 92 cm⁻¹; 2.38 and 1.23 at 143 cm⁻¹; 0.01 and 0.28 at 942 cm⁻¹; 0.02 and 0.28 at 969 cm⁻¹. Any other figure for such a line is the mean of the two sides', and counts as no value.", "A separate calculation of its harmonic spectrum, by frozen waves, found no imaginary mode at its own wavevectors."]}, "run_times": {"this_property": ["r²SCAN relaxation in a fixed cell, 9 runs (32 atoms, 108 k-points): from 21 s to 45 s (both of those: 4 steps) on 16 vCPUs (AMD EPYC), summing to 4.7 min.", "r²SCAN DFPT Γ-point phonons with their ground state, 3 runs (32 atoms, 30 k-points): 70 to 84 s each on 16 vCPUs (AMD EPYC), summing to 3.8 min.", "Together these used 2.3 vCPU-hours."]}}